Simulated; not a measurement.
{"subject": "a clean grain boundary", "material": "Zr (hcp)", "boundary": "(11-27)[1-100] symmetric tilt boundary", "method": "Plane-wave PAW DFT in our DFT code, at 0 K, without vibrations or spin–orbit coupling. The cell is a periodic bicrystal of 78 atoms, with two equivalent boundaries about 13 Å apart. r²SCAN relaxed its atoms (to 0.01 eV/Å, from a shaken start in place of the program's test for saddles) and its third vector, with the other two held at r²SCAN's bulk lattice. The boundary's energy is the bicrystal's excess over the perfect crystal, on the same k-points in the plane. The work of separation is the energy to part one boundary into two faces in the same repeat, so it has no plastic work and no larger reconstruction. The faces are as the cut leaves them, and may keep part of the boundary. r²SCAN relaxed the faces on a coarser mesh, and their energy is on the bicrystal's. The values in PBEsol and RPBE are single points on r²SCAN's structures, scaled evenly to each method's own bulk volume. The bicrystal's mesh has 54 k-points, a Gaussian smearing of 0.15 eV is extrapolated to none, and the smooth cutoff's middle is 450 eV in r²SCAN, 450 eV in PBEsol and 450 eV in RPBE. The search for lower electronic states was on for these energies.", "search": "Potentials only proposed the structures. 1,192 trials, many with annealing, varied the grains' slide and the boundary's number of atoms, in repeats of up to 2 coincidence cells. Most ran on the learned potential NEP89, and the learned potential PET-MAD ranked the best. The first two searches, which were independent, ended on the same energy. r²SCAN relaxed 4 candidates, and this is the lowest that ended soundly, or the simplest within 0.003 J/m² plus 0.7% of it. The cut is the weakest that the potential found among 73 flat and wavy ones, with the two weakest compared in r²SCAN.", "lab_check": "This sort missed its lab check, of clean boundaries in metals. The median of three of our higher-energy boundaries stood for a polycrystal. The energies were measured hot, and ours are at 0 K. Works of separation are unchecked.", "our_tests": "These are of samples from all our crystals. Of 62 boundaries searched again, about three times as long and from other seeds, 4 fell by 3 to 5% in energy and no other by over 1%. In 30, grains 1.7 times as thick changed the energy by 1.3% on average (at most 6.5%), and the excess volume by 0.03 Å (10% of its mean). Relaxing 13 again, with no symmetry and the program's own tolerances and test for saddles, left 12 within 0.5%, while one grain of the other transformed. On six, VASP's r²SCAN was within 3% of our DFT code's in the work of separation, and in the energy within 4%, or 0.003 J/m² for a twin of 0.02.", "doubts": ["In our r²SCAN single points the ω phase lies about 15 meV an atom below hcp, so an ω-like core would be favoured.", "Some of these results are doubtful; see the notes after them."], "geometry": {"relation": "The upper grain is the lower one turned by 180° about the boundary's normal.", "disorientation_deg": 49, "lower_grain's_directions": {"x": "[1-100]", "y": "[7 7 -14 -6]"}, "r²SCAN_lattice_constants_A": [3.245, 3.245, 5.154], "in_series": ["symmetric tilt about [1-100], at 49° (the tilt angle, which is 0° on (0001))"]}, "boundary_energy_J_m2": {"r²SCAN": 0.7, "PBEsol": 0.663, "RPBE": 0.678}, "work_of_separation_J_m2": {"r²SCAN": 3.11, "PBEsol": 3.26, "RPBE": 2.65}, "agreement": "The methods agree on the sign of the boundary's energy, and span 5% of r²SCAN's value. The methods agree on the sign of the work of separation, and span 20% of r²SCAN's value.", "r²SCAN_plain_faces": {"about": "r²SCAN relaxed the perfect crystal's slab, 14 Å thick or more and in its smallest repeat, at the flat cut on this plane that the potential found weakest. Where the grains' planes differ, it's the mean of their two slabs. The work to those faces is the work of that cleaving less the boundary's energy.", "work_of_cleaving_the_perfect_crystal_J_m2": 3.81, "work_of_separation_to_those_faces_J_m2": 3.11}, "r²SCAN_form": {"about": "A bond joins atoms within 3.9 Å. An atom is disturbed if its nearest shells, of twelve or more atoms, lie, as a root mean square, over a tenth of the shortest bond from their places in either grain. A hole's radius is the distance from its middle to the nearest nucleus. Counts are for one boundary.", "excess_volume_A3_per_A2": 0.05, "repeat_in_coincidence_cells": 1, "repeat's_area_A2": 70.1, "the_boundary's_plane_is": "a mirror", "disturbed_atoms_per_nm2": 35.7, "net_bonds_missing_per_nm2": -2.9, "bonds_cut_in_separation_per_nm2": 41.4, "shortest_distances_A": {"bicrystal": {"Zr–Zr": 2.75}, "bulk": {"Zr–Zr": 3.19}}, "roomiest_hole's_radius_A": {"bicrystal": 2.3, "bulk": 2.27}}, "r²SCAN_sites": {"about": "The 12 most disturbed of the boundary's unlike sites, and then the bulk's.", "columns": ["element", "height_over_the_boundary_A", "in_each_repeat", "bonds", "shortest_bond_A", "mean_bond_A", "voronoi_volume_A3"], "rows": [["Zr", 0.0, 1, 11, 2.87, 3.22, 23.0], ["Zr", 0.0, 1, 12, 2.85, 3.2, 22.0], ["Zr", 0.0, 1, 15, 3.16, 3.46, 26.8], ["Zr", 0.0, 1, 14, 2.98, 3.37, 25.1], ["Zr", 0.0, 1, 12, 3.09, 3.19, 22.8], ["Zr", 1.53, 2, 11, 3.02, 3.18, 23.4], ["Zr", 1.38, 2, 11, 2.75, 3.18, 22.6], ["Zr", 1.71, 2, 13, 3.03, 3.31, 23.9], ["Zr", 1.68, 2, 13, 3.14, 3.34, 25.4], ["Zr", 2.55, 2, 12, 2.87, 3.23, 22.6], ["Zr", 2.8, 2, 12, 2.85, 3.22, 22.6], ["Zr", 3.0, 2, 12, 3.02, 3.25, 23.7], ["Zr", "bulk", null, 12, 3.19, 3.22, 23.5]]}, "r²SCAN_other_forms": [{"repeat_in_coincidence_cells": 1, "boundary_energy_J_m2": 0.738, "excess_volume_A3_per_A2": 0.04}, {"repeat_in_coincidence_cells": 1, "boundary_energy_J_m2": 0.752, "excess_volume_A3_per_A2": 0.05}], "r²SCAN_structure": {"about": "The relaxed bicrystal, in Cartesian Å. One boundary lies at z = 13.12, and the other at about 0.", "cell": [[5.621, 0.0, 0.0], [2.81, 12.472, 0.0], [0.0, 0.0, 26.24]], "atoms": ["Zr 6.69 11.94 0.00", "Zr 6.97 6.48 0.00", "Zr 0.91 1.20 0.00", "Zr 4.61 8.31 0.00", "Zr 3.73 2.68 0.00", "Zr 7.46 9.28 1.38", "Zr 1.03 3.89 1.53", "Zr 3.84 5.57 1.68", "Zr 4.35 11.05 1.71", "Zr 4.84 0.37 2.55", "Zr 6.54 6.81 2.80", "Zr 2.04 1.41 3.00", "Zr 3.93 8.41 3.36", "Zr 4.55 3.17 3.58", "Zr 6.54 10.23 4.04", "Zr 1.94 4.58 4.49", "Zr 3.72 11.42 4.77", "Zr 4.70 5.95 5.06", "Zr 3.81 0.54 5.45", "Zr 1.80 7.58 5.65", "Zr 0.96 2.03 5.97", "Zr 4.67 8.99 6.39", "Zr 3.76 3.49 6.73", "Zr 7.48 10.44 7.15", "Zr 6.63 4.89 7.47", "Zr 4.62 11.93 7.67", "Zr 3.73 6.53 8.06", "Zr 4.71 1.06 8.35", "Zr 6.49 7.89 8.63", "Zr 1.89 2.24 9.08", "Zr 3.88 9.30 9.54", "Zr 4.50 4.06 9.76", "Zr 6.40 11.06 10.12", "Zr 1.89 5.66 10.32", "Zr 3.59 12.10 10.57", "Zr 4.08 1.43 11.41", "Zr 4.59 6.90 11.44", "Zr 7.40 8.59 11.59", "Zr 0.97 3.19 11.74", "Zr 1.74 0.53 13.12", "Zr 1.47 5.99 13.12", "Zr 7.52 11.27 13.12", "Zr 3.82 4.16 13.12", "Zr 4.70 9.79 13.12", "Zr 0.97 3.19 14.50", "Zr 7.40 8.59 14.65", "Zr 4.59 6.90 14.80", "Zr 4.08 1.43 14.83", "Zr 3.59 12.10 15.67", "Zr 1.89 5.66 15.92", "Zr 6.40 11.06 16.12", "Zr 4.50 4.06 16.48", "Zr 3.88 9.30 16.70", "Zr 1.89 2.24 17.16", "Zr 6.49 7.89 17.61", "Zr 4.71 1.06 17.89", "Zr 3.73 6.53 18.18", "Zr 4.62 11.93 18.57", "Zr 6.63 4.89 18.77", "Zr 7.48 10.44 19.09", "Zr 3.76 3.49 19.51", "Zr 4.67 8.99 19.85", "Zr 0.96 2.03 20.27", "Zr 1.80 7.58 20.59", "Zr 3.81 0.54 20.79", "Zr 4.70 5.95 21.18", "Zr 3.72 11.42 21.47", "Zr 1.94 4.58 21.75", "Zr 6.54 10.23 22.20", "Zr 4.55 3.17 22.66", "Zr 3.93 8.41 22.88", "Zr 2.04 1.41 23.24", "Zr 6.54 6.81 23.44", "Zr 4.84 0.37 23.69", "Zr 4.35 11.05 24.53", "Zr 3.84 5.57 24.56", "Zr 1.03 3.89 24.71", "Zr 7.46 9.28 24.86"]}, "notes_on_the_results": {"doubts": ["The grains are distorted even in their middles (an atom's neighbours lie up to 0.22 Å from their places), so the two boundaries interact. ", "Its other forms may differ from it only in their grains' thickness.", "64% of the cell's atoms fit neither grain, so this is a wide layer, perhaps of another phase, whose energy needn't be a sharp boundary's and may depend on the cell.", "In r²SCAN the cleaved cell is spin-polarised."]}, "run_times": ["search for the boundary's low forms, on the learned potential NEP89 (in LAMMPS) and the learned potential PET-MAD, 2 runs: 289 to 301 s each on 16 vCPUs (AMD EPYC, Intel Xeon).", "r²SCAN relaxation of the bulk, in our DFT code (2 atoms): 30 s on 16 vCPUs (AMD EPYC).", "r²SCAN relaxation of one form of the boundary, with single points of it and of the perfect crystal, in our DFT code, 3 runs (76 to 78 atoms): 505 to 667 s each on 16 vCPUs (AMD EPYC, Intel Xeon, Intel Xeon 6975P-C).", "r²SCAN relaxation of one form of the boundary, with single points of it and of the perfect crystal, in our DFT code (150 atoms): 3,016 s on 32 vCPUs (Intel Xeon).", "r²SCAN single points of the bicrystal and the perfect crystal, in our DFT code, 3 runs (76 to 78 atoms): 55 to 88 s each on one H100.", "search for the weakest cut, on the learned potential PET-MAD (78 atoms): 91 s on 16 vCPUs (AMD EPYC).", "r²SCAN relaxation and single point of the cleaved cell, in our DFT code, 3 runs (42 to 78 atoms): 238 to 465 s each on one H100.", "PBEsol relaxation of the bulk, in our DFT code (2 atoms): 18 s on 16 vCPUs (AMD EPYC).", "PBEsol single points of the bicrystal and the perfect crystal, in our DFT code (78 atoms): 35 s on one H100.", "PBEsol single point of the cleaved cell, in our DFT code (78 atoms): 43 s on one H100.", "RPBE relaxation of the bulk, in our DFT code (2 atoms): 19 s on 16 vCPUs (AMD EPYC).", "RPBE single points of the bicrystal and the perfect crystal, in our DFT code (78 atoms): 41 s on one H100.", "RPBE single point of the cleaved cell, in our DFT code (78 atoms): 52 s on one H100.", "search for the perfect crystal's weakest flat cut, on the learned potential PET-MAD (42 atoms): 22 s on 8 vCPUs (AMD EPYC)."]}